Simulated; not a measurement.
{"formula": "BaCo2(AsO4)2", "space_group": "P-1", "property": "electric field gradients and quadrupole couplings", "method": {"name": "r²SCAN+U (U = 2.3 eV on Co)", "program": "dft", "known_error": "In our tests on 74 crystals, none a known magnet or with a U, 83 quadrupole couplings lay typically 10% from the measured ones, but small ones can be far off, and in four salts with nearly degenerate d orbitals Fe's Mössbauer splittings were mostly 1.6 to 3 times too large."}, "notes": ["The gradients are for atoms at rest. Vzz is the tensor's principal value of largest size. A coupling is the size of eQVzz/h, for the isotope's tabulated quadrupole moment Q (Stone, IAEA, INDC(NDS)-0833, 2021). A site's number counts its element's sites in the structure's order.", "The gradients are those of the magnetic state, whose order, uneven filling of the orbitals or slight distortion can give a site a gradient or an asymmetry that the structure's symmetry forbids. Where it makes a site's atoms differ, the largest is given. An NQR line leaves out the hyperfine field of that order, which would split it.", "The remaining notes are on the crystal's structure and ground state.", "In our tests on oxides, the gap in r²SCAN with a U missed measured ones by 0.5 eV on average, and was about as often too wide as too narrow.", "r²SCAN+U can choose the wrong magnetic order, or give one to a crystal that really has none."], "caution": "Some of these results are doubtful; see the notes after them.", "structure": {"cell": {"a": 5.393, "b": 5.602, "c": 6.804, "alpha": 76.73, "beta": 83.56, "gamma": 62.89}, "sites": [["Ba", "1a", 0, 0, 0], ["Co", "2i", 0.3098, 0.236, 0.3372], ["As", "2i", 0.3492, 0.3974, 0.7642], ["O", "2i", 0.0802, 0.7074, 0.6915], ["O", "2i", 0.3277, 0.2762, 0.0112], ["O", "2i", 0.3457, 0.585, 0.2864], ["O", "2i", 0.3542, 0.1538, 0.6453]], "relaxed_in": "r²SCAN+U (U = 2.3 eV on Co)", "starting_structure": "a calculated one from the Open Quantum Materials Database"}, "values": {"sites": {"Ba": {"Vzz_1e21_V_per_m2": 8.47, "asymmetry": 0.87, "isotope": "137Ba", "quadrupole_coupling_size_MHz": 48.4, "highest_NQR_line_MHz": 27.0}, "Co": {"Vzz_1e21_V_per_m2": -5.34, "asymmetry": 0.29, "isotope": "59Co", "quadrupole_coupling_size_MHz": 54.3, "highest_NQR_line_MHz": 11.5}, "As": {"Vzz_1e21_V_per_m2": 4.18, "asymmetry": 0.04, "Vzz_axis": "towards a neighbouring O", "isotope": "75As", "quadrupole_coupling_size_MHz": 31.4, "highest_NQR_line_MHz": 15.7}, "O1": {"Vzz_1e21_V_per_m2": 13.2, "asymmetry": 0.49, "isotope": "17O", "quadrupole_coupling_size_MHz": 8.15, "highest_NQR_line_MHz": 2.34}, "O2": {"Vzz_1e21_V_per_m2": 13.9, "asymmetry": 0.16, "isotope": "17O", "quadrupole_coupling_size_MHz": 8.61, "highest_NQR_line_MHz": 2.57}, "O3": {"Vzz_1e21_V_per_m2": 12.7, "asymmetry": 0.42, "isotope": "17O", "quadrupole_coupling_size_MHz": 7.89, "highest_NQR_line_MHz": 2.29}, "O4": {"Vzz_1e21_V_per_m2": 11.6, "asymmetry": 0.29, "isotope": "17O", "quadrupole_coupling_size_MHz": 7.17, "highest_NQR_line_MHz": 2.12}}}, "ground_state": {"method": "r²SCAN+U", "program": "dft", "energy_above_hull_meV_per_atom": 72, "magnetic_order": "antiferromagnetic"}, "notes_on_the_results": {"notes": ["By Löwdin's projections, As's p orbital along the axis of Vzz holds 0.68 electrons, and the two across it 0.67 each on average. These counts move charge from anions to cations, so they compare only between sites with like neighbours, and to about 0.03 electron. In our tests an imbalance of under 0.2 electron followed the gradient poorly.", "Where the asymmetry is near 1, Vzz's sign and axis say little.", "The remaining notes are on the crystal's structure and ground state.", "The crystal lies 72 meV per atom above another structure of this formula, a measured one (COD 2219457) in space group R-3.", "The electrons with a U may settle in several states, and this is the lowest that a search found in this cell."]}, "run_times": {"this_property": ["r²SCAN+U single point with electric field gradients (26 atoms, 140 k-points, spin-polarised): 75 s on 16 vCPUs (Intel Xeon).", "r²SCAN+U single point (26 atoms, 140 k-points, spin-polarised): 2.5 min on 16 vCPUs (Intel Xeon).", "Together these used 60 vCPU-minutes."]}}